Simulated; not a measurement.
{"formula": "ThNI", "space_group": "P4/nmm", "property": "electric field gradients and quadrupole couplings", "method": {"name": "r²SCAN+rVV10", "program": "dft", "known_error": "In our tests on 74 crystals, 83 quadrupole couplings of various elements lay typically 10% from the measured ones, and within 25% four times in five, though small ones can be far off."}, "notes": ["The gradients are for atoms at rest. Vzz is the tensor's principal value of largest size. A coupling is the size of eQVzz/h, for the isotope's tabulated quadrupole moment Q (Stone, IAEA, INDC(NDS)-0833, 2021).", "Spin–orbit coupling is left out, which can move the gradients at and beside Th and I. In our tests it moved some heavy elements' by next to nothing, and Bi's in Bi₂Se₃ by over half.", "We haven't compared a gradient at Th with measurement, so the known error doesn't cover it.", "The remaining notes are on the crystal's structure and ground state.", "The gap in r²SCAN+rVV10 is typically 20 to 30% too narrow, by our tests.", "With spin–orbit coupling a gap in r²SCAN+rVV10 is usually too narrow, so it needn't be nearer the real one than the gap without."], "values": {"sites": {"Th": {"Vzz_1e21_V_per_m2": 35.6, "asymmetry": 0.0, "isotope": "229Th", "quadrupole_coupling_size_MHz": 2678, "highest_NQR_line_MHz": 803}, "N": {"Vzz_1e21_V_per_m2": 0.71, "asymmetry": 0.0, "isotope": "14N", "quadrupole_coupling_size_MHz": 0.353, "highest_NQR_line_MHz": 0.265}, "I": {"Vzz_1e21_V_per_m2": -4.91, "asymmetry": 0.0, "Vzz_axis": "along c", "isotope": "127I", "quadrupole_coupling_size_MHz": 81.6, "highest_NQR_line_MHz": 24.5}}}, "structure": {"origin_choice": 2, "cell": {"a": 4.108, "c": 9.268}, "sites": [["Th", "2c", 0.25, 0.25, 0.1227], ["N", "2a", 0.75, 0.25, 0], ["I", "2c", 0.25, 0.25, 0.6643]], "relaxed_in": "r²SCAN+rVV10", "starting_structure": "a calculated one from the Materials Project"}, "ground_state": {"method": "r²SCAN+rVV10", "program": "dft", "energy_above_hull_meV_per_atom": 0, "magnetic_order": "none"}, "notes_on_the_results": {"notes": ["By Löwdin's projections, I's p orbital along the axis of Vzz holds 1.79 electrons, and the two across it 1.76 each on average. These counts move charge from anions to cations, so they compare only between sites with like neighbours, and to about 0.03 electron. In our tests an imbalance of under 0.2 electron followed the gradient poorly."]}, "run_times": {"this_property": ["r²SCAN+rVV10 single point with electric field gradients (6 atoms, 256 k-points): 9 s on 4 vCPUs (AMD EPYC).", "r²SCAN+rVV10 single point (6 atoms, 256 k-points): 9 s on 4 vCPUs (AMD EPYC).", "Together these used 72 vCPU-seconds."]}}